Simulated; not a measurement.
{"formula": "BaPtWO6", "space_group": "P312", "property": "relaxed structure and formation energy", "method": {"name": "r²SCAN", "program": "dft", "known_error": "On oxides and halides in our tests, it missed measured formation enthalpies by 0.07 eV per atom and volumes by 1% on average. Its competing phases and elements may have used any of our builds. Put on one zero, their energies agreed within 0.13 meV per atom in nine of ten, but about one magnetic run in fifty ended in another state."}, "notes": ["A learned potential took the relaxation's first steps, and DFT finished it. No distortion of lower symmetry was looked for, except any that an order of spins or orbitals brings, so the crystal may be unstable against one.", "The values with spin–orbit coupling rest on a further run, with no atom moved. All the others leave it out.", "The hull is built from a list of measured and predicted phases of these elements, in the same method. Most of those were relaxed by a learned potential and then loosely by DFT, which in a few left the potential's cell as it was.", "In our tests the cohesive energies of 22 transition metals missed by 0.4 eV per atom on average, and a compound carries its elements' errors in proportion.", "The formation energy is relative to bcc Ba, fcc Pt, bcc W and O₂ molecules.", "Our list of phases has no other structure of this formula, so none was compared.", "In our tests on compounds of Rh, Ir, Pd, Pt or Au with oxygen or a halogen, the gap in r²SCAN was typically 30 to 50% narrower than HSE06's, which may itself be too wide.", "With spin–orbit coupling a gap in r²SCAN is usually too narrow, so it needn't be nearer the real one than the gap without."], "structure": {"cell": {"a": 5.294, "c": 5.704}, "sites": [["Ba", "1a", 0, 0, 0], ["Pt", "1d", "1/3", "2/3", 0.5], ["W", "1f", "2/3", "1/3", 0.5], ["O", "6l", 0.388, 0.0126, 0.689]], "relaxed_in": "r²SCAN", "before_relaxation": {"source": "a calculated one from the Alexandria database", "space_group": "P312", "cell": {"a": 5.371, "c": 5.788}, "sites": [["Ba", "1a", 0, 0, 0], ["Pt", "1d", "1/3", "2/3", 0.5], ["W", "1f", "2/3", "1/3", 0.5], ["O", "6l", 0.3865, 0.0122, 0.6902]]}}, "values": {"formation_energy_eV_per_atom": -2.016, "energy_above_hull_meV_per_atom": 109, "cohesive_energy_eV_per_atom": 5.65, "band_gap_eV": 2.1, "gap_is_direct": false, "least_direct_gap_eV": 2.14, "density_g_per_cm3": 7.34, "volume_Å3_per_atom": 15.38, "magnetic_order": "none", "formation_energy_with_spin_orbit_eV_per_atom": -2.023, "band_gap_with_spin_orbit_eV": 1.86, "least_direct_gap_with_spin_orbit_eV": 1.87, "dimensions_of_bonding": 3, "is_polar": false, "nearest_neighbours_Å": {"W–O": 1.93, "Pt–O": 2.02, "Ba–O": 2.69}, "neighbours": {"Ba": "6 O at 2.69 Å [BaO₆ octahedron, angles 81 to 100°]", "Pt": "6 O at 2.02 Å [PtO₆ octahedron, angles 76 to 97°]", "W": "6 O at 1.93 Å [WO₆ octahedron, angles 81 to 97°]", "O": "1 W at 1.93 Å, 1 Pt at 2.02 Å (W–O–Pt 102°) and 1 Ba at 2.69 Å"}, "shortest_distances_of_other_pairs_Å": {"Pt–W": 3.06}, "lowest_mixture_of_other_formulas": [{"formula": "BaWO4", "space_group": "I4_1/a", "share_of_atoms": 0.667, "formation_energy_eV_per_atom": -2.875, "structure_is_from": "the Materials Project"}, {"formula": "PtO2", "space_group": "Pnnm", "share_of_atoms": 0.333, "formation_energy_eV_per_atom": -0.625, "structure_is_from": "the Materials Project"}], "energy_above_that_mixture_meV_per_atom": 109}, "notes_on_the_results": {"notes": ["Through its 6 O, Ba shares corners with 6 Pt and 6 W. Through its 6 O, Pt shares edges with 3 W, and corners with 6 Ba. Through its 6 O, W shares edges with 3 Pt, and corners with 6 Ba.", "No moments survive from a start with parallel spins.", "The band gap is indirect, from a point near k = (0.34, 0.33, 0.01) to a point near k = (0.33, 0.33, 0.44). The least direct gap lies at a point near k = (0.33, 0.33, 0.03). Here k is in the reciprocal axes of the conventional cell."]}, "run_times": {"relaxation_and_ground_state": ["The learned potential PET-MAD, first guess at the structure, which DFT may not use (9 atoms): 11 s on 4 vCPUs (Intel Xeon).", "r²SCAN single point, 3 runs (9 atoms): from 9 s (4×4×4 k-mesh) to 12 s (7×7×7 k-mesh) on 4 vCPUs (AMD EPYC), summing to 32 s.", "r²SCAN relaxation (9 atoms, 81 k-points, 6 steps): 12 s on 4 vCPUs (AMD EPYC).", "r²SCAN single point with band energies, 3 runs (9 atoms, 81 k-points): from 10 s (bands at 25 k-points) to 16 s (bands at 63 k-points) on 4 vCPUs (AMD EPYC), summing to 40 s.", "r²SCAN+SOC single point with band energies (9 atoms, 4×4×4 k-mesh, bands at 12 k-points): 20 s on 4 vCPUs (AMD EPYC).", "r²SCAN+SOC single point with band energies (9 atoms, 4×4×4 k-mesh, with a search for the band edges over many further k-points): 8 s on 16 vCPUs (AMD EPYC).", "Together these used 9.8 vCPU-minutes."]}}